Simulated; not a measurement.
{"formula": "Be2C", "space_group": "Fm-3m", "property": "surface energy and band edges", "of": {"face": "(1 1 0)", "termination": "half a plane of Be2C, with Be2C at 1.53 Å beneath it as cut"}, "method": {"name": "r²SCAN on a slab, with HSE06 for the band edges that are marked so", "program": "dft", "known_error": "In our tests on ten faces, ionisation energies were on average 0.4 eV off in HSE06 and 0.8 in r²SCAN, and up to 1.1 and 1.7 too low (MgO), and seven faces' affinities 0.3 and 0.4 eV off on average, and up to 0.9 and 1.2; the surface energy is untested."}, "notes": ["The cut leaves half of one plane on each side, and a face that ends in a whole plane can have very different values.", "The cut breaks 30.3 Be–C (1.87 Å) bonds per nm², for the two new faces together.", "The slab is bare and stoichiometric. A learned potential (PET-OMat) chose its cut and starting positions, from which r²SCAN relaxed it, with its middle held. A reconstruction may have been missed.", "The remaining notes are on the crystal's structure and ground state.", "The gap in r²SCAN is typically 20 to 30% too narrow, by our tests."], "values": {"surface_energy_J_per_m2": 2.13, "ionisation_energy_eV": 4.41, "electron_affinity_eV": 2.88, "ionisation_energy_hse06_eV": 4.71, "electron_affinity_hse06_eV": 2.79, "gap_at_face_eV": 1.53, "tensile_surface_stress_averaged_over_directions_N_per_m": 1.9, "outer_atoms_move_out_from_slab_middle_A": {"Be": -0.08, "C": -0.06}}, "structure": {"cell": {"a": 4.321}, "sites": [["Be", "8c", 0.25, 0.25, 0.25], ["C", "4a", 0, 0, 0]], "relaxed_in": "r²SCAN", "starting_structure": "a measured one from the Crystallography Open Database", "slab": {"atoms": 84, "thickness_A": 21.4, "surface_cell": {"a": 3.06, "b": 8.64, "gamma": 90.0}}}, "ground_state": {"method": "r²SCAN", "program": "dft", "energy_above_hull_meV_per_atom": 0, "magnetic_order": "none"}, "notes_on_the_results": {"notes": ["Another cut of this face gives 2.33 J/m²."]}, "run_times": {"this_property": ["The learned potential PET-OMat, first guess at the structure, which DFT may not use (3 atoms): 12 s on 4 vCPUs (AMD EPYC).", "The learned potential PET-OMat, screening and relaxations of candidate slabs, 3 runs (at most 128 atoms): from 35 s (1 face) to 64 s (7 faces) on 16 vCPUs (AMD EPYC), summing to 2.4 min.", "r²SCAN relaxation in a fixed cell (18 atoms, 36 k-points, cell with vacuum, 5 steps): 9 s on 4 vCPUs (Intel Xeon 6975P-C).", "r²SCAN relaxation in a fixed cell, 7 runs (cell with vacuum): from 6 s (27 atoms, 36 k-points, 2 steps) to 18 s (84 atoms, 12 k-points, 3 steps) on 16 vCPUs (AMD EPYC), summing to 78 s.", "r²SCAN single point, 13 runs: from 3 s (18 atoms, 49 k-points, cell with vacuum) to 19 s (60 atoms, 8 k-points, cell with vacuum) on 4 vCPUs, summing to 2.0 min.", "r²SCAN single point, 3 runs (21 k-points, cell with vacuum): from 11 s (51 atoms) to 12 s (84 atoms) on 16 vCPUs (AMD EPYC), summing to 35 s.", "r²SCAN single point with band energies, 3 runs: from 3 s (3 atoms, 432 k-points, bands at 1 k-point) to 12 s (27 atoms, 49 k-points, bands at 19 k-points, cell with vacuum) on 4 vCPUs (AMD EPYC), summing to 19 s.", "r²SCAN single point with band energies, 3 runs (cell with vacuum): from 17 s (42 atoms, 35 k-points, bands at 44 k-points) to 36 s (84 atoms, 21 k-points, bands at 28 k-points) on 16 vCPUs (AMD EPYC), summing to 73 s.", "HSE06 single point with band energies (3 atoms, 432 k-points, bands at 1 k-point): 5 s on 16 vCPUs (AMD EPYC).", "HSE06 single point, 4 runs (cell with vacuum): from 7 s (18 atoms, 16 k-points) to 28 s (60 atoms, 8 k-points) on 16 vCPUs (AMD EPYC), summing to 63 s.", "Together these used 2.0 vCPU-hours.", "These runs were for 4 cuts of its faces together."]}}